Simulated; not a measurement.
{"formula": "CsMnMoCl6", "space_group": "P312", "property": "relaxed structure and formation energy", "method": {"name": "r²SCAN+U+rVV10 (U = 1.7 eV on Mn and 2.7 eV on Mo)", "program": "dft", "known_error": "On oxides and halides with a U in our tests, it missed measured formation enthalpies by 0.03 eV per atom and volumes by 2% on average. Its competing phases and elements may have used any of our builds. Put on one zero, their energies agreed within 0.13 meV per atom in nine of ten, but about one magnetic run in fifty ended in another state."}, "notes": ["A learned potential took the relaxation's first steps, and DFT finished it. No distortion of lower symmetry was looked for, except any that an order of spins or orbitals brings, so the crystal may be unstable against one.", "The hull is built from a list of measured and predicted phases of these elements, in the same method. Most of those were relaxed by a learned potential and then loosely by DFT, which in a few left the potential's cell as it was.", "The energies of the metals with a U, and of O₂, F₂ and Cl₂, each have a shift that is fitted to measured formation enthalpies.", "The formation energy is relative to bcc Cs, Mn's fitted energy, Mo's fitted energy and Cl₂'s fitted energy.", "Our list of phases has no other structure of this formula, so none was compared.", "r²SCAN+U+rVV10 can choose the wrong magnetic order, or give one to a crystal that really has none."], "caution": "Some of these results are doubtful; see the notes after them.", "values": {"formation_energy_eV_per_atom": -1.654, "energy_above_hull_meV_per_atom": 30, "band_gap_eV": 3.67, "gap_is_direct": false, "least_direct_gap_eV": 3.69, "density_g_per_cm3": 2.92, "volume_Å3_per_atom": 31.4, "magnetic_order": "ferromagnetic", "kind_of_order_is_decided_in_this_method": false, "net_moment_μB_per_formula_unit": 8.0, "dimensions_of_bonding": 3, "is_polar": false, "nearest_neighbours_Å": {"Mo–Cl": 2.48, "Mn–Cl": 2.54, "Cs–Cl": 3.42}, "neighbours": {"Cs": "6 Cl at 3.42 Å", "Mn": "6 Cl at 2.54 Å [MnCl₆ octahedron, angles 83 to 95°]", "Mo": "6 Cl at 2.48 Å [MoCl₆ octahedron, angles 85 to 95°]", "Cl": "1 Mo at 2.48 Å, 1 Mn at 2.54 Å (Mo–Cl–Mn 96°) and 1 Cs at 3.42 Å"}, "shortest_distances_of_other_pairs_Å": {"Mn–Mo": 3.73}, "lowest_mixture_of_other_formulas": [{"formula": "Cs3Mo2Cl9", "space_group": "P6_3/mmc", "share_of_atoms": 0.518, "formation_energy_eV_per_atom": -1.822, "structure_is_from": "the Materials Project"}, {"formula": "MnCl2", "space_group": "R-3m", "share_of_atoms": 0.333, "formation_energy_eV_per_atom": -1.635, "structure_is_from": "the Materials Project"}, {"formula": "MoCl3", "space_group": "C2/m", "share_of_atoms": 0.148, "formation_energy_eV_per_atom": -1.308, "structure_is_from": "the Materials Project"}], "energy_above_that_mixture_meV_per_atom": 30}, "structure": {"cell": {"a": 6.462, "c": 7.814}, "sites": [["Cs", "1a", 0, 0, 0], ["Mn", "1d", "1/3", "2/3", 0.5], ["Mo", "1f", "2/3", "1/3", 0.5], ["Cl", "6l", 0.3671, 0.0077, 0.6821]], "relaxed_in": "r²SCAN+U+rVV10 (U = 1.7 eV on Mn and 2.7 eV on Mo)", "before_relaxation": {"source": "a calculated one from the Alexandria database", "space_group": "P312", "cell": {"a": 6.567, "c": 7.86}, "sites": [["Cs", "1a", 0, 0, 0], ["Mn", "1d", "1/3", "2/3", 0.5], ["Mo", "1f", "2/3", "1/3", 0.5], ["Cl", "6l", 0.3758, 0.0099, 0.68]]}}, "notes_on_the_results": {"notes": ["Through its 6 Cl, Mn shares edges with 3 Mo. Through its 6 Cl, Mo shares edges with 3 Mn. That count leaves out Cs.", "The magnetic order is undecided, since the lowest states are too close to rank with confidence.", "The gap depends on the order: in r²SCAN+U+rVV10 and on the same k-points, another state, with opposed spins and no net moment, has a gap that is 0.05 eV wider.", "Occupations of the d shells' natural orbitals, out of 1 for each spin, with U = 1.7 eV on Mn and 2.7 eV on Mo: Mn, majority 1.00 × 5 and minority 0.09 × 2, 0.02 × 3; Mo, majority 0.99 × 3, 0.35 × 2 and minority 0.28 × 2, 0.09 × 3.", "The band gap is indirect, from K to a point near k = (0.67, −0.33, 0.25). At their nearest, the two edges' k-points lie 0.20 Å⁻¹ apart. Both edges of the gap belong to the majority spin. The least direct gap within one spin lies at a point near k = (0.67, −0.33, 0.08). Here k is in the reciprocal axes of the conventional cell.", "The gap in r²SCAN+U+rVV10 may be too narrow, but a U on Mo or W can also open a gap in a crystal that is really a metal."]}, "run_times": {"relaxation_and_ground_state": ["The learned potential PET-OMat, first guess at the structure, which DFT may not use (9 atoms): 8 s on 4 vCPUs (AMD EPYC).", "r²SCAN+U+rVV10 single point, 6 runs (spin-polarised): from 11 s (9 atoms, 48 k-points, light settings) to 23 s (9 atoms, 4×4×4 k-mesh, light settings) on 4 vCPUs, summing to 1.7 min.", "r²SCAN+U+rVV10 single point, 9 runs (spin-polarised): from 11 s (18 atoms, 24 k-points, light settings) to 28 s (36 atoms, 16 k-points, light settings) on 16 vCPUs (Intel Xeon), summing to 2.6 min.", "r²SCAN+U+rVV10 relaxation (9 atoms, 48 k-points, spin-polarised, 5 steps): 14 s on 16 vCPUs (Intel Xeon).", "r²SCAN+U+rVV10 single point with band energies, 3 runs (9 atoms, 192 k-points, spin-polarised): from 10 s (bands at 15 k-points) to 16 s (bands at 7 k-points) on 16 vCPUs, summing to 39 s.", "Together these used 64 vCPU-minutes."]}}